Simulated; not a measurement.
{"formula": "Mg3CrN3", "space_group": "Cmcm", "property": "phonon spectrum", "method": {"name": "harmonic phonons by finite displacements in r²SCAN", "program": "Our DFT code for the forces and phonopy 4.13 for the interpolation, with our own scripts for the force constants and sums", "known_error": "In our tests of r²SCAN, 11 of 136 crystals with a measured structure had an imaginary mode, and in 7 crystals whose lowest mode was at 20i to 73i cm⁻¹, VASP's lay within 9 cm⁻¹ of it."}, "notes": ["The force constants are from frozen waves at 6 distinct wavevectors, on a superlattice that is at least 8 Å across.", "The LO–TO splitting is from Born charges and ε∞ found by perturbation theory in our DFT code with PBEsol+U, on the crystal as relaxed in PBEsol+U, with a U of 2.8 eV on Cr, so the longitudinal modes and the highest frequency are less sure than the rest.", "The optical frequencies at Γ are without the shift of the longitudinal modes.", "The zone's boundary is listed only where a wave doubles the cell.", "The dispersion's lines are in the reciprocal axes of the conventional cell, and run from Γ up to the wave that doubles the primitive cell. A point with * is interpolated, which is least sure for the lowest branches, and can make a real mode imaginary. At ζ = 0 the longitudinal modes have their shift for that direction. On a superlattice under 10 Å across, a low mode with * can be off by half or more, as one was in our test of HfVGe.", "A negative frequency is an imaginary one.", "Wavevectors q are in the reciprocal axes of the conventional cell. After ≡ comes the shortest equivalent one.", "The remaining notes are on the crystal's structure and ground state.", "r²SCAN can choose the wrong magnetic order, or give one to a crystal that really has none."], "caution": "Some of these results are doubtful; see the notes after them.", "structure": {"cell": {"a": 7.782, "b": 9.558, "c": 4.365}, "sites": [["Mg", "4c", 0, 0.1046, 0.25], ["Mg", "8g", 0.2251, 0.387, 0.25], ["Cr", "4c", 0, 0.6875, 0.25], ["N", "4c", 0, 0.8793, 0.25], ["N", "8g", 0.2066, 0.6167, 0.25]], "relaxed_in": "r²SCAN", "starting_structure": "a guess, made by putting other elements into another crystal's structure, and relaxing or resizing it with learned potentials"}, "values": {"has_imaginary_modes": true, "most_imaginary_frequency_cm-1": -38, "most_imaginary_at": "Γ", "highest_frequency_cm-1": 903, "optical_frequencies_at_gamma_cm-1": [-38, 177, 185, 209, 215, 223, 237, 242, 248, 255, 255, 263, 265, 269, 277, 296, 300, 336, 345, 356, 366, 367, 367, 379, 418, 426, 440, 449, 456, 470, 489, 503, 536, 693, 724, 738, 815, 832, 846], "highest_longitudinal_frequency_at_gamma_cm-1": 899, "frequencies_at_zone_boundary_cm-1": {"q = (1/2, 1/2, 0)": [78, 91, 120, 136, 180, 183, 207, 213, 217, 222, 228, 249, 257, 262, 272, 277, 280, 282, 317, 324, 337, 340, 348, 361, 362, 363, 405, 414, 423, 440, 446, 460, 481, 493, 539, 562, 697, 724, 756, 815, 846, 896], "q = (0, 0, 1/2)": [127, 127, 163, 163, 167, 167, 224, 224, 236, 236, 255, 255, 271, 271, 290, 290, 297, 297, 303, 303, 330, 330, 364, 364, 375, 375, 378, 378, 414, 414, 431, 431, 512, 512, 542, 542, 722, 722, 777, 777, 823, 823], "q = (1, 0, 0) ≡ (0, 1, 0)": [129, 140, 144, 146, 180, 186, 199, 207, 231, 236, 241, 245, 256, 261, 261, 269, 278, 301, 312, 314, 315, 321, 329, 334, 361, 379, 422, 432, 436, 449, 470, 472, 479, 494, 496, 520, 703, 712, 766, 822, 826, 890], "q = (1/2, 1/2, 1/2)": [152, 152, 169, 169, 185, 185, 233, 233, 234, 234, 252, 252, 268, 268, 281, 281, 287, 287, 304, 304, 351, 351, 361, 361, 373, 373, 405, 405, 431, 431, 435, 435, 457, 457, 546, 546, 710, 710, 794, 794, 824, 824], "q = (1, 0, 1/2)": [158, 158, 191, 191, 223, 223, 231, 231, 246, 246, 248, 248, 269, 269, 273, 273, 287, 287, 306, 306, 341, 341, 358, 358, 373, 373, 399, 399, 412, 412, 438, 438, 476, 476, 531, 531, 739, 739, 765, 765, 840, 840]}, "dispersion_cm-1": {"(ζ, 0, 0)": {"ζ = 0": [-38, 0, 0, 0, 177, 186, 209, 215, 223, 237, 242, 248, 255, 263, 265, 269, 277, 296, 300, 324, 338, 345, 356, 366, 367, 369, 379, 418, 426, 440, 449, 456, 470, 503, 536, 596, 693, 724, 738, 832, 846, 899], "ζ = 1/2*": [75, 101, 116, 163, 165, 168, 194, 194, 220, 234, 246, 253, 253, 254, 264, 283, 285, 289, 315, 319, 329, 336, 344, 354, 362, 375, 412, 422, 423, 440, 445, 462, 480, 493, 540, 567, 688, 734, 747, 824, 834, 903], "ζ = 1": [129, 140, 144, 146, 180, 186, 199, 207, 231, 236, 241, 245, 256, 261, 261, 269, 278, 301, 312, 314, 315, 321, 329, 334, 361, 379, 422, 432, 436, 449, 470, 472, 479, 494, 496, 520, 703, 712, 766, 822, 826, 890]}, "(0, ζ, 0)": {"ζ = 0": [-38, 0, 0, 0, 177, 185, 209, 215, 223, 237, 248, 253, 255, 255, 265, 269, 277, 296, 300, 308, 336, 350, 366, 367, 367, 379, 404, 418, 426, 440, 449, 456, 470, 489, 503, 536, 724, 738, 771, 815, 846, 853], "ζ = 1/2*": [82, 90, 110, 113, 170, 198, 211, 212, 217, 225, 237, 238, 252, 264, 265, 274, 291, 291, 301, 306, 324, 346, 347, 362, 364, 379, 407, 424, 438, 449, 455, 462, 471, 491, 500, 528, 716, 726, 767, 818, 829, 880], "ζ = 1": [129, 140, 144, 146, 180, 186, 199, 207, 231, 236, 241, 245, 256, 261, 261, 269, 278, 301, 312, 314, 315, 321, 329, 334, 361, 379, 422, 432, 436, 449, 470, 472, 479, 494, 496, 520, 703, 712, 766, 822, 826, 890]}, "(0, 0, ζ)": {"ζ = 0": [-38, 0, 0, 0, 177, 185, 215, 223, 237, 242, 242, 248, 255, 255, 263, 265, 269, 285, 296, 300, 336, 345, 356, 366, 367, 367, 379, 418, 440, 449, 456, 470, 481, 489, 503, 536, 693, 724, 738, 815, 832, 846], "ζ = 1/4*": [64, 89, 91, 157, 173, 203, 205, 208, 233, 234, 251, 252, 262, 265, 266, 272, 287, 290, 310, 313, 325, 327, 351, 357, 374, 377, 395, 401, 425, 442, 442, 447, 498, 499, 507, 550, 703, 734, 740, 806, 826, 835], "ζ = 1/2": [127, 127, 163, 163, 167, 167, 224, 224, 236, 236, 255, 255, 271, 271, 290, 290, 297, 297, 303, 303, 330, 330, 364, 364, 375, 375, 378, 378, 414, 414, 431, 431, 512, 512, 542, 542, 722, 722, 777, 777, 823, 823]}}, "density_of_states": {"bin_width_cm-1": 50, "percent_of_modes": [0, 2, 4, 7, 14, 15, 11, 10, 10, 7, 4, 1, 0, 1, 5, 2, 5, 1, 0], "percent_imaginary": "<0.1"}, "mean_frequency_cm-1": null, "zero_point_energy_meV_per_atom": null, "vibrational_entropy_J_per_K_mol_atoms": null, "isochoric_heat_capacity_J_per_K_mol_atoms": null}, "ground_state": {"method": "r²SCAN", "program": "our DFT code", "energy_above_hull_meV_per_atom": 88, "magnetic_order": "antiferromagnetic"}, "notes_on_the_results": {"notes": ["Those differ slightly, which adds to the error of any difference between the runs, and can by itself fail a check.", "There are imaginary modes at 1 of the 6 wavevectors that were calculated. The lowest calculated mode is 38i cm⁻¹ at Γ. It has 65% of its kinetic energy on Mg and 28% on N. Mg moves furthest. So the crystal would distort at 0 K, unless zero-point motion prevents it. Heat can make such a structure stable, which harmonic phonons can't show.", "The sums over the modes don't count as values, since they need every mode to be real. With every imaginary mode taken as a real one of the same size, the sums over the zone give a mean frequency of 380 cm⁻¹, a zero-point energy of 70.7 meV per atom, and at 298 K an entropy of 16.7 and a heat capacity of 18.7 J/(K·mol of atoms). The lowest gap in the spectrum runs from 596 to 687 cm⁻¹.", "The forces are those of its calculated antiferromagnetic order at 0 K.", "The remaining notes are on the crystal's structure and ground state.", "Learned potentials relaxed some other structures of this formula and put them higher, and DFT didn't calculate them, so one may still be lower.", "Without a U, the gap in r²SCAN of a compound with moments on an open d shell can be several times too narrow."]}, "run_times": {"this_property": ["Our DFT code, r²SCAN single point, 59 runs (spin-polarised): from 32 s (28 atoms, 192 k-points) to 4.9 min (56 atoms, 96 k-points) on 16 vCPUs (Intel Xeon), summing to 1.9 h.", "Our DFT code, PBEsol+U single point, 2 runs (28 atoms, 36 k-points, spin-polarised): 15 to 16 s each on 4 vCPUs (Intel Xeon).", "Our DFT code, PBEsol+U single point (28 atoms, 126 k-points, spin-polarised): 23 s on 16 vCPUs (Intel Xeon).", "Our DFT code, PBEsol+U search for the lowest filling of the orbitals (28 atoms, 8 k-points, spin-polarised, light settings): 64 s on 4 vCPUs (Intel Xeon).", "Our DFT code, PBEsol+U relaxation (28 atoms, 60 k-points, spin-polarised, 7 steps): 14 s on 16 vCPUs (Intel Xeon).", "Our DFT code, PBEsol+U single point with band energies, 2 runs (28 atoms, 126 k-points, spin-polarised): 17 s (bands at 19 k-points) and 39 s (bands at 68 k-points) on 16 vCPUs (Intel Xeon).", "Our DFT code, PBEsol+U DFPT permittivity and Born charges with their ground state (28 atoms, 72 k-points, 192-point k-mesh for the field's response in a reduced basis, spin-polarised): 14 min on 16 vCPUs (Intel Xeon).", "Our DFT code, PBEsol+U DFPT permittivity and Born charges with their ground state (28 atoms, 270 k-points, further k-points of its own for the field's response, spin-polarised): 3.2 min on 16 vCPUs (Intel Xeon).", "phonopy, phonon spectrum and thermal properties from given force constants (14 atoms): 4 s on 4 vCPUs (AMD EPYC).", "phonopy, phonon density of states from given force constants (14 atoms): 2 s on 4 vCPUs (AMD EPYC).", "phonopy, phonon dispersion from given force constants (14 atoms): 2 s on 4 vCPUs (AMD EPYC).", "Together these used 35 vCPU-hours."]}}